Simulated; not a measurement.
{"formula": "Sr2Ir2In3Sn", "space_group": "Cm", "property": "plasma frequency and Fermi velocity", "method": {"name": "r²SCAN", "program": "The DFT code and BoltzTraP2 26.3.1", "known_error": "In our tests on 28 metals, its plasma frequencies missed the measured ones by 13% in the median and were mostly too high, most of all in the magnets Fe and FeSn, at 1.7 and 2.6 times the measured."}, "notes": ["BoltzTraP2 interpolated the bands from 2186 irreducible k-points. The sums over the Fermi surface are at 300 K, without spin–orbit coupling. The plasma frequency is Drude's, unscreened. All electrons are taken to have one mean free path λ, which isn't calculated. Correlations that make electrons heavier are left out."], "values": {"plasma_frequency_eV": 3.61, "rms_fermi_velocity_1e5_m_per_s": 5.11, "resistivity_times_mean_free_path_1e-16_ohm_m2": 20.2, "lowest_plasma_frequency_eV": 2.61, "highest_plasma_frequency_eV": 4.19, "resistivity_times_mean_free_path_along_best_axis_1e-16_ohm_m2": 15.3, "resistivity_times_mean_free_path_along_worst_axis_1e-16_ohm_m2": 36.1}, "structure": {"cell": {"a": 11.176, "b": 4.417, "c": 7.883, "beta": 90.48}, "sites": [["Sr", "2a", 0, 0, 0], ["Sr", "2a", 0.1194, 0, 0.5013], ["Ir", "2a", 0.2758, 0, 0.9915], ["Ir", "2a", 0.8404, 0, 0.5041], ["In", "2a", 0.3999, 0, 0.3008], ["In", "2a", 0.4061, 0, 0.6927], ["In", "2a", 0.7177, 0, 0.197], ["Sn", "2a", 0.7188, 0, 0.8039]], "relaxed_in": "r²SCAN", "starting_structure": "a calculated one from the Open Quantum Materials Database"}, "ground_state": {"method": "r²SCAN", "program": "dft", "energy_above_hull_meV_per_atom": 0, "magnetic_order": "none"}, "notes_on_the_results": {"notes": ["The plasma frequency is 4.19 eV along b, 3.84 at 4° from the normal to the ab plane and 2.61 at 4° from a, with a root mean square of 3.61. On their own k-mesh, these sums have 0.46 states per eV and atom at the Fermi level.", "The resistivity times λ is 15.3 × 10⁻¹⁶ Ω m² along b, 18.2 at 5° from the normal to the ab plane and 36.1 at 5° from a, with a harmonic mean of 20.2."]}, "run_times": {"this_property": ["r²SCAN single point with band energies, 8 runs (8 atoms, 240 k-points): from 19 s (bands at 124 k-points) to 49 s (bands at 1,093 k-points) on 16 vCPUs (AMD EPYC), summing to 4.3 min.", "BoltzTraP2, band interpolation and Boltzmann transport, 4 runs (8 atoms, 5 bands): from 3 s (124 irreducible k-points) to 19 s (2,186 irreducible k-points) on 4 vCPUs (Intel Xeon), summing to 31 s.", "Together these used 72 vCPU-minutes."]}}